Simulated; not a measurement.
{"formula": "SnSe2", "space_group": "P6_3mc", "property": "relaxed structure and formation energy", "method": {"name": "r²SCAN+rVV10", "program": "dft", "known_error": "On layered crystals in our tests, it missed measured formation enthalpies by 0.08 eV per atom and volumes by 1.9% on average. Its competing phases and elements may have used any of our builds. Put on one zero, their energies agreed within 0.13 meV per atom in nine of ten, but about one magnetic run in fifty ended in another state."}, "notes": ["A learned potential took the relaxation's first steps, and DFT finished it. No distortion of lower symmetry was looked for, except any that an order of spins or orbitals brings, so the crystal may be unstable against one.", "The values with spin–orbit coupling rest on a further run, with no atom moved. All the others leave it out.", "The hull is built from a list of measured and predicted phases of these elements, in the same method. Most of those were relaxed by a learned potential and then loosely by DFT, which in a few left the potential's cell as it was.", "A label such as Se1 counts that element's sites, in the structure's order.", "The formation energy is relative to grey Sn and trigonal Se."], "caution": "Some of these results are doubtful; see the notes after them.", "structure": {"cell": {"a": 3.825, "c": 12.457}, "sites": [["Sn", "2b", "1/3", "2/3", 0], ["Se", "2a", 0, 0, 0.1267], ["Se", "2b", "1/3", "2/3", 0.3735]], "relaxed_in": "r²SCAN+rVV10", "before_relaxation": {"source": "a calculated one from the Alexandria database", "space_group": "P6_3mc", "cell": {"a": 3.869, "c": 13.612}, "sites": [["Sn", "2b", "1/3", "2/3", 0], ["Se", "2a", 0, 0, 0.1174], ["Se", "2b", "1/3", "2/3", 0.3827]]}}, "values": {"formation_energy_eV_per_atom": -0.443, "energy_above_hull_meV_per_atom": 0, "cohesive_energy_eV_per_atom": 3.4, "band_gap_eV": 0.74, "gap_is_direct": false, "least_direct_gap_eV": 1.0, "density_g_per_cm3": 5.82, "volume_Å3_per_atom": 26.31, "magnetic_order": "none", "formation_energy_with_spin_orbit_eV_per_atom": -0.439, "band_gap_with_spin_orbit_eV": 0.67, "least_direct_gap_with_spin_orbit_eV": 0.96, "dimensions_of_bonding": 2, "is_polar": true, "nearest_neighbours_Å": {"Sn–Se": 2.71}, "neighbours": {"Sn": "6 Se at 2.71 Å [SnSe₆ octahedron]", "Se1": "3 Sn at 2.71 Å", "Se2": "3 Sn at 2.71 Å"}, "shortest_distances_of_other_pairs_Å": {"Sn–Sn": 3.83}, "lowest_mixture_of_other_formulas": [{"formula": "Sn2Se3", "space_group": "Pnma", "share_of_atoms": 0.833, "formation_energy_eV_per_atom": -0.452, "structure_is_by_analogy": true}, {"formula": "Se", "share_of_atoms": 0.167}], "energy_above_that_mixture_meV_per_atom": -67}, "measured": ["Measured on SnSe2 (P-3m1): band gap 1.2 eV (300 K, optical absorption).", "Measured on SnSe2 (CdI2 type (C6), P-3m1): band gap 1.0 eV (indirect).", "Measured on SnSe2 (P-3m1): band gap 1.02 eV.", "Measured on SnSe2 (P-3m1): cohesive energy 3.03 eV per atom (heats of formation).", "Measured on SnSe2 (trigonal, P-3m1): density 6.01 g/cm³.", "Measured on SnSe2 (P-3m1): formation enthalpy -124.7 kJ/mol, or -0.4308 eV/atom (298 K).", "Measured on SnSe2 (P-3m1): formation enthalpy -124.7 kJ/mol (298 K).", "Measured on SnSe2 (phase not stated): smallest direct gap 1.97 eV (single crystal, 77 K, allowed direct transitions, n-type, optical absorption).", "Measured on SnSe2 (CdI2 type, P-3m1): smallest direct gap 1.62 eV (single crystal, 300 K, forbidden direct transitions, optical absorption edge).", "Measured on SnSe2 (CdI2 type, P-3m1): smallest direct gap 1.97 eV (single crystal, 77 K, allowed direct transitions, optical absorption edge).", "Measured on SnSe2 (P-3m1): volume 25.73 Å³/atom (diffraction).", "Measured on SnSe2 (P-3m1): volume 25.74 Å³/atom (diffraction).", "Measured on SnSe2 (P-3m1): volume 25.64 Å³/atom (diffraction)."], "notes_on_the_results": {"notes": ["Through its 6 Se, Sn shares edges with 6 Sn.", "The strongest bonds, judged by their lengths, form layers, and the shortest contact between those is Se–Se at 3.79 Å.", "Another structure of this formula, a measured one (COD 1548807) in space group P-3m1, is level with the crystal, and has nearly the same volume.", "The relaxed crystal is itself among the listed phases, one built by analogy with a form of SnS₂.", "No moments survive from a start with parallel spins.", "The band gap is indirect, from a point near k = (0.1, 0.1, 0) to M. The least direct gap lies at M. Here k is in the reciprocal axes of the conventional cell.", "At its size, the gap in r²SCAN+rVV10 is typically 20 to 40% too narrow, by our tests, and can be under half the real one."]}, "run_times": {"relaxation_and_ground_state": ["The learned potential PET-MAD, first guess at the structure, which DFT may not use (6 atoms): 9 s on 4 vCPUs (Intel Xeon).", "r²SCAN+rVV10 single point, 2 runs (6 atoms): 6 s (98 k-points) and 9 s (72 k-points, spin-polarised) on 4 vCPUs (AMD EPYC).", "r²SCAN+rVV10 relaxation, 2 runs (6 atoms): 11 s (192 k-points, 6 steps) and 12 s (300 k-points, 4 steps) on 4 vCPUs (AMD EPYC).", "r²SCAN+rVV10 single point with band energies, 2 runs (6 atoms, 192 k-points): 6 s (bands at 15 k-points) and 35 s (bands at 91 k-points) on 4 vCPUs.", "r²SCAN+rVV10+SOC single point with band energies (6 atoms, 98 k-points, bands at 10 k-points): 21 s on 4 vCPUs (AMD EPYC).", "Together these used 7.3 vCPU-minutes."]}}